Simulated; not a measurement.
{"formula": "CuCo2Fe3(PO4)6", "space_group": "P1", "property": "relaxed structure and formation energy", "method": {"name": "r²SCAN+U (U = 3 eV on Cu, 2.3 eV on Co and 2.5 eV on Fe)", "program": "dft", "known_error": "On oxides, oxysalts and halides of mono- and divalent Cu in our tests, each left out of the fit of its elements' energies, it missed measured formation enthalpies by 0.02 eV per atom on average. Its competing phases and elements may have used any of our builds. Put on one zero, their energies agreed within 0.13 meV per atom in nine of ten, but about one magnetic run in fifty ended in another state."}, "notes": ["A learned potential took the relaxation's first steps, and DFT finished it. No distortion of lower symmetry was looked for, except any that an order of spins or orbitals brings, so the crystal may be unstable against one.", "The hull is built from a list of measured and predicted phases of these elements, in the same method. Most of those were relaxed by a learned potential and then loosely by DFT, which in a few left the potential's cell as it was.", "The energies of the metals with a U, and of O₂, F₂ and Cl₂, each have a shift that is fitted to measured formation enthalpies.", "A label such as Co1 counts that element's sites, in the structure's order.", "The formation energy is relative to Cu's fitted energy, Co's fitted energy, Fe's fitted energy, black P (measured enthalpies usually start from red P or else from white P, which lies higher) and O₂'s fitted energy.", "r²SCAN+U can choose the wrong magnetic order, or give one to a crystal that really has none.", "With a U, an order of the d orbitals can distort a crystal far more than it really does."], "caution": "Some of these results are doubtful; see the notes after them.", "values": {"formation_energy_eV_per_atom": -1.956, "energy_above_hull_meV_per_atom": 95, "band_gap_eV": 0.0, "states_at_fermi_level_per_eV_per_atom": 0.12, "unenhanced_sommerfeld_coefficient_mJ_per_K2_per_mol_of_atoms": 0.28, "density_g_per_cm3": 3.61, "volume_Å3_per_atom": 11.75, "magnetic_order": "ferrimagnetic", "kind_of_order_is_decided_in_this_method": false, "net_moment_μB_per_formula_unit": 5.0, "dimensions_of_bonding": 3, "is_polar": true, "nearest_neighbours_Å": {"P–O": 1.51, "Fe–O": 1.9, "Cu–O": 1.91, "Co–O": 2.04}, "neighbours": {"Cu": "6 O at 1.91 to 2.04 Å [CuO₆ octahedron, angles 77 to 102°]", "Co1 and Co2": "6 O at 2.04 to 2.11 Å [CoO₆ octahedron, angles 76 to 105°]", "Fe1, Fe2 and Fe3": "6 O at 1.90 to 2.10 Å [FeO₆ octahedron, uneven bonds, angles 75 to 102°]", "P1, P2, P3, P4, P5 and P6": "4 O at 1.51 to 1.56 Å", "O1, O4, O8, O9, O12, O13, O16, O17 and O21": "1 P at 1.51 to 1.52 Å and 1 Fe at 1.90 to 1.91 Å (P–O–Fe 147 to 153°)", "O2, O6, O10, O11, O14, O15, O18, O19 and O23": "1 P at 1.56 Å, 1 Fe at 2.06 to 2.10 Å and 1 Co at 2.04 to 2.11 Å", "O3, O7 and O22": "1 P at 1.56 Å, 1 Cu at 2.02 to 2.04 Å and 1 Co at 2.06 to 2.07 Å", "O5, O20 and O24": "1 P at 1.51 Å and 1 Cu at 1.91 to 1.92 Å (P–O–Cu 148 to 150°)"}, "shortest_distances_of_other_pairs_Å": {"Cu–Co": 2.86, "Co–Fe": 2.9}, "lowest_mixture_of_other_formulas": [{"formula": "Co3Fe4(PO4)6", "space_group": "P-1", "share_of_atoms": 0.411, "formation_energy_eV_per_atom": -2.156, "structure_is_from": "the Materials Project"}, {"formula": "CuFe2(P2O7)2", "space_group": "P2_1/c", "share_of_atoms": 0.408, "formation_energy_eV_per_atom": -2.174, "structure_is_from": "the Materials Project"}, {"formula": "CuCo2(PO4)2", "space_group": "P-1", "share_of_atoms": 0.108, "formation_energy_eV_per_atom": -1.96, "structure_is_from": "OQMD"}, {"formula": "O2", "share_of_atoms": 0.042}, {"formula": "Co2P2O7", "space_group": "P2_1/c", "share_of_atoms": 0.031, "formation_energy_eV_per_atom": -2.133, "structure_is_from": "the Materials Project"}], "energy_above_that_mixture_meV_per_atom": 95}, "structure": {"cell": {"a": 8.293, "b": 8.322, "c": 8.325, "alpha": 61.79, "beta": 61.88, "gamma": 61.9}, "sites": [["Cu", "1a", 0, 0, 0], ["Co", "1a", 0.1437, 0.1418, 0.1418], ["Co", "1a", 0.6416, 0.6411, 0.6434], ["Fe", "1a", 0.2875, 0.2854, 0.288], ["Fe", "1a", 0.4964, 0.4955, 0.4975], ["Fe", "1a", 0.7883, 0.7873, 0.7878], ["P", "1a", 0.0944, 0.6898, 0.3911], ["P", "1a", 0.1896, 0.5991, 0.8939], ["P", "1a", 0.3909, 0.0923, 0.6908], ["P", "1a", 0.5998, 0.8909, 0.1905], ["P", "1a", 0.6888, 0.3895, 0.0931], ["P", "1a", 0.8928, 0.1899, 0.5995], ["O", "1a", 0.037, 0.6415, 0.8158], ["O", "1a", 0.0505, 0.1993, 0.3979], ["O", "1a", 0.0822, 0.8927, 0.236], ["O", "1a", 0.142, 0.5334, 0.3174], ["O", "1a", 0.1548, 0.7558, 0.9609], ["O", "1a", 0.1974, 0.3969, 0.0508], ["O", "1a", 0.2346, 0.0816, 0.8924], ["O", "1a", 0.249, 0.6506, 0.4659], ["O", "1a", 0.3189, 0.1341, 0.5346], ["O", "1a", 0.3954, 0.5766, 0.7408], ["O", "1a", 0.3966, 0.0454, 0.2007], ["O", "1a", 0.4634, 0.2493, 0.6484], ["O", "1a", 0.5356, 0.3141, 0.1323], ["O", "1a", 0.5482, 0.8911, 0.7053], ["O", "1a", 0.5804, 0.7363, 0.395], ["O", "1a", 0.6416, 0.4627, 0.2507], ["O", "1a", 0.6481, 0.8133, 0.0365], ["O", "1a", 0.7029, 0.5466, 0.8916], ["O", "1a", 0.7374, 0.3937, 0.5775], ["O", "1a", 0.7551, 0.9599, 0.159], ["O", "1a", 0.8177, 0.0348, 0.6434], ["O", "1a", 0.8923, 0.2358, 0.0822], ["O", "1a", 0.8917, 0.703, 0.5462], ["O", "1a", 0.9582, 0.1586, 0.7565]], "relaxed_in": "r²SCAN+U (U = 3 eV on Cu, 2.3 eV on Co and 2.5 eV on Fe)", "before_relaxation": {"source": "a calculated one from the Materials Project", "space_group": "R3", "cell": {"a": 8.637, "c": 20.238}, "sites": [["Cu", "3a", 0, 0, 0], ["Co", "3a", 0, 0, 0.144], ["Co", "3a", 0, 0, 0.6445], ["Fe", "3a", 0, 0, 0.2891], ["Fe", "3a", 0, 0, 0.4999], ["Fe", "3a", 0, 0, 0.7896], ["P", "9b", 0.0359, 0.6673, 0.061], ["P", "9b", 0.0376, 0.3705, 0.5624], ["O", "9b", 0.0031, 0.2048, 0.9599], ["O", "9b", 0.0086, 0.1766, 0.5722], ["O", "9b", 0.0093, 0.8053, 0.4567], ["O", "9b", 0.0134, 0.8352, 0.0731], ["O", "9b", 0.1399, 0.6774, 0.9993], ["O", "9b", 0.1425, 0.4649, 0.5008], ["O", "9b", 0.1648, 0.6756, 0.3838], ["O", "9b", 0.1663, 0.4868, 0.8841]]}}, "notes_on_the_results": {"notes": ["The states at the Fermi level are averaged over about 0.1 eV. Its bands overlap so little that this average may be what gives it most of them, so they and the Sommerfeld coefficient are only rough.", "The crystal's structure is within 0.1 Å of space group R3.", "The crystal's relaxation began in space group R3 with 36 atoms in the primitive cell, and didn't keep that symmetry.", "Through its 6 O, Cu shares a face with 1 Co, and corners with 6 P. Through its 6 O, Co1 shares faces with 1 Cu and 1 Fe, and corners with 6 P. Through its 6 O, Co2 shares faces with 2 Fe, and corners with 6 P. Through its 6 O, each Fe shares a face with 1 Co, and corners with 6 P. Through its 4 O, each P shares corners with 1 Cu, 2 Co and 3 Fe.", "No other structure of this formula was found to lie lower.", "Occupations of the d shells' natural orbitals, out of 1 for each spin, with U = 2.3 eV on Co and 3 eV on Cu and 2.5 eV on Fe: Cu, majority 0.99 × 5 and minority 1.00, 0.99 × 2, 0.51, 0.50; Co1, majority 1.00 × 3, 0.99 × 2 and minority 1.00, 0.60, 0.17, 0.13, 0.07; Co2, majority 1.00 × 3, 0.99 × 2 and minority 0.99, 0.48, 0.22, 0.13, 0.09; Fe1, majority 1.00, 0.99 × 3, 0.97 and minority 0.22 × 2, 0.11 × 2, 0.08. Other sites are left out.", "The electrons with a U may settle in several states, and this is the lowest that a search found in this cell. The orbitals with a U have less symmetry than the starting structure, and the atoms were free to follow.", "Any gap is under 0.05 eV, as the valence and conduction bands touch or nearly do.", "The crystal comes out as a metal with its U, which suits insulators: a U favours moments, and an order of charges or orbitals that would open a gap can be missed."]}, "run_times": {"relaxation_and_ground_state": ["The learned potential PET-OMat, first guess at the structure, which DFT may not use (36 atoms): 21 s on 4 vCPUs (AMD EPYC).", "r²SCAN+U single point, 7 runs (36 atoms, spin-polarised): from 47 s to 10 min (both of those: 3×3×3 k-mesh) on 16 vCPUs (AMD EPYC), summing to 41 min.", "r²SCAN+U search for the lowest filling of the orbitals, 3 runs (36 atoms, spin-polarised, light settings): from 2.6 min (8 k-points) to 47 min (9 k-points) on 4 vCPUs (AMD EPYC), summing to 86 min.", "r²SCAN+U single point, 64 runs: from 22 s (36 atoms, 3×3×3 k-mesh, spin-polarised, light settings) to 14 min (72 atoms, 32 k-points, spin-polarised, light settings) on 16 vCPUs (AMD EPYC), summing to 2.9 h.", "r²SCAN+U relaxation, 16 runs (spin-polarised): from 5.8 min (36 atoms, 6×6×6 k-mesh, 2 steps) to 41 min (72 atoms, 108 k-points, 17 steps) on 16 vCPUs (AMD EPYC), summing to 3.6 h.", "r²SCAN+U single point with band energies, 3 runs (36 atoms, 6×6×6 k-mesh, spin-polarised): from 3.5 min (bands at 30 k-points) to 5.1 min (bands at 261 k-points) on 16 vCPUs (AMD EPYC), summing to 12 min.", "Together these used 124 vCPU-hours."]}}